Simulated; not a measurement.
{"formula": "SeCl4", "space_group": "C2/c", "property": "relaxed structure and ground state", "method": {"name": "PBE0", "program": "dft", "in_general": "The crystal is relaxed with density functional theory in a plane-wave PAW code, using PBE0, a hybrid functional with a quarter of exact exchange, with spin. DFT starts from a learned potential's guess (PET-MAD or PET-OMat) where that lies near the starting structure, and from the starting structure too where the guess goes far. A few collinear magnetic orders are tried wherever a moment survives, and the relaxation keeps the starting symmetry unless such an order lowers it. All this is at 0 K, for perfectly ordered crystals, without zero-point energy, spin–orbit coupling, a Hubbard U or long-range dispersion forces. Here r²SCAN relaxes each crystal first and searches its magnetic orders. PBE0 then relaxes it again on a coarser k-mesh, and its energy is corrected to the usual mesh by the change that r²SCAN shows between the two. In HSE06, where we tested it, that leaves an error of about 2 meV per atom in an insulator, and up to 20 in a metal. Where both functionals give a crystal no moments and a gap of over 0.15 eV, and r²SCAN shows that the coarser mesh displaces its structure, that is corrected in the same way.", "caveats": ["Here k is in the reciprocal axes of the conventional cell. PBE0 is meant for wide gaps. In our tests, those that it put under 5 eV were 0.5 eV too wide on average, though ZnO's and AgCl's were a little too narrow."]}, "caution": "Some of these results are doubtful; see the notes after them.", "values": {"volume_Å3_per_atom": 36.11, "density_g_per_cm3": 2.03, "formation_energy_eV_per_atom": -0.332, "band_gap_eV": 4.87, "least_direct_gap_eV": 4.87, "magnetic_order": "none"}, "structure": {"cell": {"a": 18.525, "b": 9.972, "c": 18.835, "beta": 123.87}, "sites": [["Se", "8f", 0.0253, 0.295, 0.3735], ["Se", "8f", 0.1336, 0.4133, 0.8019], ["Cl", "8f", 0.0232, 0.4276, 0.8596], ["Cl", "8f", 0.0226, 0.0764, 0.3645], ["Cl", "8f", 0.0595, 0.3079, 0.0811], ["Cl", "8f", 0.1462, 0.3055, 0.4991], ["Cl", "8f", 0.1239, 0.1947, 0.7982], ["Cl", "8f", 0.1195, 0.3095, 0.2968], ["Cl", "8f", 0.2065, 0.4241, 0.7432], ["Cl", "8f", 0.2463, 0.4243, 0.9332]], "relaxed_in": "PBE0", "starting_structure": "a measured one from the Crystallography Open Database", "before_relaxation": {"space_group": "C2/c", "cell": {"a": 16.548, "b": 9.81, "c": 15.029, "beta": 116.95}, "sites": [["Se", "8f", 0.0031, 0.2327, 0.3896], ["Se", "8f", 0.1404, 0.4714, 0.8175], ["Cl", "8f", 0.0012, 0.486, 0.8734], ["Cl", "8f", 0.0019, 0.0126, 0.3757], ["Cl", "8f", 0.1036, 0.2456, 0.0665], ["Cl", "8f", 0.114, 0.2448, 0.5376], ["Cl", "8f", 0.1299, 0.2492, 0.8092], ["Cl", "8f", 0.1309, 0.2475, 0.3143], ["Cl", "8f", 0.2363, 0.4841, 0.7573], ["Cl", "8f", 0.239, 0.4748, 0.9737]]}}, "measured": ["The calculation began from the structure of COD 7221331 (Zeitschrift für Naturforschung B 36, 1516, 1981)."], "notes_on_the_results": {"notes": ["Relaxed SeCl₄: space group C2/c, 40 atoms in the primitive cell, 36.11 Å³ per atom, 2.03 g/cm³", "Neighbours: Se1 and Se2 have 6 Cl (3 at 2.17 to 2.19 and 3 at 2.77 to 2.82 Å) [SeCl₃ trigonal pyramid]. Cl1 and Cl6 have 3 Se at 2.77 to 2.82 Å. Cl2, Cl3, Cl4, Cl5, Cl7 and Cl8 have 1 Se at 2.17 to 2.19 Å.", "The strongest bonds, judged by their lengths, form separate Se₄Cl₁₆ groups, and the shortest contact between those is Cl–Cl at 3.85 Å.", "Formation energy: −0.332 eV per atom, from trigonal Se (space group P3_121) and Cl₂ molecules.", "Magnetism: no moments.", "r²SCAN had relaxed the crystal to 28.83 Å³ per atom.", "Band gap (PBE0): 4.87 eV, direct, at a point near k = (0.07, 0.47, 0.03). The conduction bands are as low at the zone-boundary point k = (0.5, 0.5, −0.5), to within 0.01 eV. On this structure r²SCAN's gap is 3.47 eV, and direct. Here k is in the reciprocal axes of the conventional cell. PBE0 is meant for wide gaps. In our tests, those that it put under 5 eV were 0.5 eV too wide on average, though ZnO's and AgCl's were a little too narrow."], "on_the_method": {"caveats": ["Its layers, chains or molecules are all but unbound in this functional, so its volume probably depends on where the relaxation stopped."]}}, "run_times": {"this_calculation": ["The learned potential PET-MAD, first guess at the structure, which DFT may not use (40 atoms): 12 s on 4 vCPUs (AMD EPYC).", "r²SCAN single point, 2 runs (40 atoms): 53 s (30 k-points) and 87 s (15 k-points, spin-polarised) on 16 vCPUs (Intel Xeon).", "r²SCAN single point (40 atoms, 3 k-points): 14 s on 4 vCPUs (AMD EPYC).", "r²SCAN relaxation, 2 runs (40 atoms): 25 s (48 k-points, 2 steps) and 43 s (15 k-points, 7 steps) on 16 vCPUs (Intel Xeon).", "PBE0 relaxation, 2 runs (40 atoms, 3 k-points): 73 s (2 steps) and 4.6 min (14 steps) on 32 vCPUs (Intel Xeon).", "r²SCAN single point with band energies, 2 runs (40 atoms, 15 k-points): 41 s (bands at 42 k-points) and 1.8 min (bands at 32 k-points) on 16 vCPUs (Intel Xeon).", "PBE0 single point with band energies (40 atoms, 3 k-points, bands at 7 k-points): 2.7 min on 32 vCPUs (Intel Xeon).", "Together these used 6.2 vCPU-hours."]}}